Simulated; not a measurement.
{"formula": "CeGdSi2Br2", "space_group": "P3m1", "property": "band gap", "method": {"name": "HSE06, without phonons or spin–orbit coupling", "program": "dft", "known_error": "In our tests HSE06 left no gap in two magnets that are measured to have one of about 1 eV or more."}, "notes": ["The calculation keeps the crystal's symmetry, so it could miss a gap that needs orbitals or charges to order, or atoms to pair.", "The remaining notes are on the crystal's structure and ground state.", "r²SCAN leaves the 4f electron of trivalent Ce at the Fermi level, which can make an insulator a metal. A partly filled 4f shell has several states in r²SCAN, and a calculation can end in one that is up to 0.1 eV per atom above the lowest.", "Without a U, r²SCAN+rVV10 can turn an insulating oxide or halide with moments into a metal.", "r²SCAN+rVV10 can give a metal moments that are too large, or that the real one lacks, and can choose the wrong order."], "caution": "Some of these results are doubtful; see the notes after them.", "values": {"band_gap_eV": 0.0}, "structure": {"cell": {"a": 4.062, "c": 10.786}, "sites": [["Ce", "1a", 0, 0, 0], ["Gd", "1a", 0, 0, 0.3676], ["Si", "1b", "1/3", "2/3", 0.1797], ["Si", "1c", "2/3", "1/3", 0.1966], ["Br", "1b", "1/3", "2/3", 0.5362], ["Br", "1c", "2/3", "1/3", 0.8216]], "relaxed_in": "r²SCAN+rVV10", "starting_structure": "a calculated one from the Open Quantum Materials Database"}, "ground_state": {"method": "r²SCAN+rVV10", "program": "dft", "energy_above_hull_meV_per_atom": 12, "band_gap_eV": 0.0, "magnetic_order": "ferrimagnetic"}, "notes_on_the_results": {"notes": ["Neither spin has a gap at the Fermi level in HSE06.", "HSE06's state is the lower of two that were found with the d or f orbitals filled differently, by 4 meV per atom.", "The remaining notes are on the crystal's structure and ground state.", "A distortion to a lower symmetry strains the crystal by up to 0.2%, which is averaged out in the structure that is given."]}, "run_times": {"this_property": ["HSE06 single point with band energies, 2 runs (6 atoms, 128 k-points, bands at 9 k-points, spin-polarised): 8.3 to 32 min each on 16 vCPUs (Intel Xeon).", "PBEsol+U single point, 2 runs (6 atoms, 24 k-points, spin-polarised): 16 to 47 s each on 4 vCPUs (Intel Xeon).", "PBEsol+U search for the lowest filling of the orbitals (6 atoms, 24 k-points, spin-polarised, light settings): 31 s on 4 vCPUs (Intel Xeon).", "Together these used 11 vCPU-hours."]}}